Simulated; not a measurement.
{"formula": "Au2Al2Se3S", "space_group": "C2", "property": "relaxed structure and formation energy", "method": {"name": "r²SCAN", "program": "our DFT code", "known_error": "On compounds other than oxides and halides in our tests, it missed measured formation enthalpies by 0.06 eV per atom and volumes by 1.6% on average. Its competing phases and elements may have used any of our builds. Put on one zero, their energies agreed within 0.13 meV per atom in nine of ten, but about one magnetic run in fifty ended in another state."}, "notes": ["The values with spin–orbit coupling rest on a further run, with no atom moved. All the others leave it out. In our tests on six compounds, our DFT code and VASP differed by 0.01 eV per atom on average in the coupling's effect on the formation energy.", "The hull is built from a list of measured and predicted phases of these elements, in the same method. Most of those were relaxed by a learned potential and then loosely by DFT, which in a few left the potential's cell as it was.", "In our tests the cohesive energies of 22 transition metals missed by 0.4 eV per atom on average, and a compound carries its elements' errors in proportion.", "A label such as Se1 counts that element's sites, in the structure's order.", "The formation energy is relative to fcc Au, fcc Al, trigonal Se and orthorhombic S₈.", "Our list of phases has no other structure of this formula, so none was compared.", "The gap in r²SCAN is typically 20 to 30% too narrow, by our tests.", "With spin–orbit coupling a gap in r²SCAN is usually too narrow, so it needn't be nearer the real one than the gap without."], "caution": "Some of these results are doubtful; see the notes after them.", "values": {"formation_energy_eV_per_atom": -0.631, "energy_above_hull_meV_per_atom": 95, "cohesive_energy_eV_per_atom": 3.7, "band_gap_eV": 2.28, "gap_is_direct": false, "least_direct_gap_eV": 2.56, "density_g_per_cm3": 6.3, "volume_Å3_per_atom": 23.63, "magnetic_order": "none", "formation_energy_with_spin_orbit_eV_per_atom": -0.617, "band_gap_with_spin_orbit_eV": 2.14, "least_direct_gap_with_spin_orbit_eV": 2.42, "dimensions_of_bonding": 3, "is_polar": true, "nearest_neighbours_Å": {"Al–S": 2.35, "Al–Se": 2.35, "Au–S": 2.38}, "neighbours": {"Au": "1 S at 2.38 Å, 3 Se (1 at 2.44, 1 at 3.14 and 1 at 3.41 Å), 1 Au at 2.88 Å and 1 Al at 3.10 Å [AuSSe₃, with angles of 68 to 156°; 1 more Se at 3.62 Å]", "Al": "1 S at 2.35 Å and 3 Se (1 at 2.35, 1 at 2.43 and 1 at 2.45 Å) [AlSSe₃ tetrahedron, angles 99 to 114°]", "Se1": "2 Al at 2.35 Å (107° apart) and 2 Au at 3.41 Å", "Se2": "2 Al at 2.43 and 2.45 Å and 2 Au at 2.44 and 3.14 Å", "S": "2 Al at 2.35 Å and 2 Au at 2.38 Å"}, "shortest_distances_of_other_pairs_Å": {"Al–Al": 3.78}, "lowest_mixture_of_other_formulas": [{"formula": "AuAlSe2", "space_group": "Ibam", "share_of_atoms": 0.75, "formation_energy_eV_per_atom": -0.682, "structure_is_by_analogy": true}, {"formula": "AuAlS2", "space_group": "R-3m", "share_of_atoms": 0.25, "formation_energy_eV_per_atom": -0.858, "structure_is_from": "OQMD"}], "energy_above_that_mixture_meV_per_atom": 95}, "structure": {"cell": {"a": 12.043, "b": 6.035, "c": 6.051, "beta": 120.71}, "sites": [["Au", "4c", 0.1336, 0, 0.7024], ["Al", "4c", 0.1249, 0.4893, 0.3547], ["Se", "2a", 0, 0.7211, 0], ["Se", "4c", 0.226, 0.1908, 0.2524], ["S", "2b", 0, 0.3138, 0.5]], "relaxed_in": "r²SCAN", "before_relaxation": {"source": "a calculated one from the Open Quantum Materials Database", "space_group": "C2", "cell": {"a": 12.503, "b": 5.882, "c": 5.862, "beta": 117}, "sites": [["Au", "4c", 0.1173, 0, 0.8509], ["Al", "4c", 0.1225, 0.4767, 0.3771], ["Se", "2a", 0, 0.7022, 0], ["Se", "4c", 0.25, 0.2282, 0.2768], ["S", "2b", 0, 0.2731, 0.5]]}}, "notes_on_the_results": {"notes": ["DFT reaches this structure both by itself and after a learned potential has taken the relaxation's first steps. No distortion of lower symmetry was looked for, except any that an order of spins or orbitals brings, so the crystal may be unstable against one.", "The crystal's relaxation moved far from the starting structure.", "Through its 3 Se and 1 S, Au shares corners with 4 Au (Au–S/Se–Au 75 to 121°) and 8 Al. Through its 3 Se and 1 S, Al shares corners with 8 Au and 4 Al (Al–Se/S–Al 107 to 126°).", "No moments survive from a start with parallel spins.", "The band gap is indirect, from the zone-boundary point k = (1, 0, 0) to a point near k = (0, 0.06, 0). The least direct gap lies at a point near k = (0, 0.06, 0). Here k is in the reciprocal axes of the conventional cell."]}, "run_times": {"relaxation_and_ground_state": ["The learned potential PET-MAD, first guess at the structure, which DFT may not use (8 atoms): 11 s on 4 vCPUs (Intel Xeon).", "Our DFT code, r²SCAN single point, 4 runs (8 atoms): from 13 s (32 k-points) to 41 s (200 k-points) on 4 vCPUs (Intel Xeon), summing to 99 s.", "Our DFT code, r²SCAN relaxation, 3 runs (8 atoms): from 28 s (60 k-points, 2 steps) to 57 s (48 k-points, 10 steps) on 4 vCPUs (Intel Xeon), summing to 2.2 min.", "Our DFT code, r²SCAN single point with band energies, 3 runs (8 atoms, 60 k-points): from 26 s (bands at 17 k-points) to 41 s (bands at 86 k-points) on 4 vCPUs (Intel Xeon), summing to 99 s.", "Our DFT code, r²SCAN+SOC single point with band energies (8 atoms, 32 k-points, bands at 11 k-points): 51 s on 4 vCPUs (Intel Xeon).", "Our DFT code, r²SCAN+SOC single point with band energies (8 atoms, 32 k-points, with a search for the band edges over many further k-points): 18 s on 16 vCPUs (Intel Xeon).", "Together these used 31 vCPU-minutes."]}}